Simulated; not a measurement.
{"formula": "LaAsO", "space_group": "P2_1/m", "property": "electric field gradients and quadrupole couplings", "method": {"name": "r²SCAN", "program": "dft", "known_error": "In our tests on 74 crystals, 83 quadrupole couplings of various elements lay typically 10% from the measured ones, and within 25% four times in five, though small ones can be far off."}, "notes": ["The gradients are for atoms at rest. Vzz is the tensor's principal value of largest size. A coupling is the size of eQVzz/h, for the isotope's tabulated quadrupole moment Q (Stone, IAEA, INDC(NDS)-0833, 2021)."], "caution": "Some of these results are doubtful; see the notes after them.", "values": {"sites": {"La": {"Vzz_1e21_V_per_m2": 7.11, "asymmetry": 0.46, "isotope": "139La", "quadrupole_coupling_size_MHz": 35.4, "highest_NQR_line_MHz": 7.43}, "As": {"Vzz_1e21_V_per_m2": 25.2, "asymmetry": 0.98, "isotope": "75As", "quadrupole_coupling_size_MHz": 189, "highest_NQR_line_MHz": 109}, "O": {"Vzz_1e21_V_per_m2": 0.45, "asymmetry": 0.45, "isotope": "17O", "quadrupole_coupling_size_MHz": 0.276, "highest_NQR_line_MHz": 0.08}}}, "structure": {"cell": {"a": 4.257, "b": 4.064, "c": 7.303, "beta": 100.55}, "sites": [["La", "2e", 0.2032, 0.25, 0.3354], ["As", "2e", 0.3696, 0.25, 0.9246], ["O", "2e", 0.7478, 0.25, 0.4931]], "relaxed_in": "r²SCAN", "starting_structure": "a calculated one from the Alexandria database"}, "ground_state": {"method": "r²SCAN", "program": "dft", "energy_above_hull_meV_per_atom": 20, "magnetic_order": "none"}, "notes_on_the_results": {"notes": ["By Löwdin's projections, As's p orbital along the axis of Vzz holds 0.91 electrons, and the two across it 1.32 each on average. These counts move charge from anions to cations, so they compare only between sites with like neighbours, and to about 0.03 electron. In our tests such counts followed large changes of a gradient, but not always those of about 10%.", "At La and O, a coarser mesh of k-points may change the gradient by up to a quarter, or by 0.04 × 10²¹ V/m² where it is small.", "Where the asymmetry is near 1, Vzz's sign and axis say little.", "The remaining notes are on the crystal's structure and ground state.", "Started from a learned potential's guess instead, DFT relaxes the crystal into another form, with space group Cmcm and 20.19 Å³ per atom, which is 20 meV per atom lower.", "Another structure of this formula, one from Alexandria in space group Cmcm, lies 20 meV per atom below the crystal.", "The ground state's bands, in r²SCAN, touch or overlap only slightly, and that functional can close a real gap."]}, "run_times": {"this_property": ["r²SCAN single point with electric field gradients, 2 runs (6 atoms): 13 s (1,456 k-points) and 27 s (3,168 k-points) on 16 vCPUs (AMD EPYC).", "r²SCAN single point (6 atoms, 720 k-points): 29 s on 4 vCPUs (AMD EPYC).", "Together these used 13 vCPU-minutes."]}}